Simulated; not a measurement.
{"formula": "Ti3Ni3Pt2", "space_group": "Pmmm", "property": "relaxed structure and formation energy", "method": {"name": "r²SCAN", "program": "dft", "known_error": "On magnetic metals in our tests, it missed measured formation enthalpies by 0.08 eV per atom and volumes by 2% on average. Its competing phases and elements may have used any of our builds. Put on one zero, their energies agreed within 0.13 meV per atom in nine of ten, but about one magnetic run in fifty ended in another state."}, "notes": ["A learned potential took the relaxation's first steps, and DFT finished it. No distortion of lower symmetry was looked for, except any that an order of spins or orbitals brings, so the crystal may be unstable against one.", "The values with spin–orbit coupling rest on a further run, with no atom moved and the spins started along c. All the others leave it out.", "The hull is built from a list of measured and predicted phases of these elements, in the same method. Most of those were relaxed by a learned potential and then loosely by DFT, which in a few left the potential's cell as it was.", "In our tests the cohesive energies of 22 transition metals missed by 0.4 eV per atom on average, and a compound carries its elements' errors in proportion.", "The states at the Fermi level are averaged over about 0.1 eV.", "A label such as Ti1 counts that element's sites, in the structure's order.", "The formation energy is relative to ω-Ti (lower in r²SCAN than its usual form), ferromagnetic fcc Ni and fcc Pt.", "Our list of phases has no other structure of this formula, so none was compared.", "r²SCAN can give a metal moments that are too large, or that the real one lacks, and can choose the wrong order."], "caution": "Some of these results are doubtful; see the notes after them.", "values": {"formation_energy_eV_per_atom": -0.652, "energy_above_hull_meV_per_atom": 83, "cohesive_energy_eV_per_atom": 5.57, "band_gap_eV": 0.0, "states_at_fermi_level_per_eV_per_atom": 0.61, "unenhanced_sommerfeld_coefficient_mJ_per_K2_per_mol_of_atoms": 1.44, "density_g_per_cm3": 10.88, "volume_Å3_per_atom": 13.54, "magnetic_order": "ferromagnetic", "kind_of_order_is_decided_in_this_method": false, "net_moment_μB_per_formula_unit": 1.74, "formation_energy_with_spin_orbit_eV_per_atom": -0.65, "band_gap_with_spin_orbit_eV": 0.0, "states_at_fermi_level_with_spin_orbit_per_eV_per_atom": 0.63, "dimensions_of_bonding": 3, "is_polar": false, "nearest_neighbours_Å": {"Ti–Ni": 2.58, "Ni–Pt": 2.63}, "neighbours": {"Ti1": "4 Ni at 2.66 Å, 4 Pt at 2.72 Å and 4 Ti at 2.79 Å [cuboctahedron]", "Ti2": "6 Ni (2 at 2.58, 2 at 2.60 and 2 at 2.77 Å), 4 Pt at 2.66 Å and 2 Ti at 2.79 Å [cuboctahedron]", "Ni1": "4 Ti at 2.60 Å, 4 Pt at 2.63 Å and 4 Ni at 2.66 Å [cuboctahedron]", "Ni2": "8 Ti (4 at 2.66 and 4 at 2.77 Å) and 4 Pt at 2.74 Å [cuboctahedron]", "Ni3": "4 Ti at 2.58 Å, 4 Pt at 2.65 Å and 4 Ni at 2.66 Å [cuboctahedron]", "Pt": "6 Ni (2 at 2.63, 2 at 2.65 and 2 at 2.74 Å) and 6 Ti (4 at 2.66 and 2 at 2.72 Å) [cuboctahedron]"}, "shortest_distances_of_other_pairs_Å": {"Pt–Pt": 3.71}, "lowest_mixture_of_other_formulas": [{"formula": "TiNi3", "space_group": "P6_3/mmc", "share_of_atoms": 0.5, "formation_energy_eV_per_atom": -0.465, "structure_is_from": "the Materials Project"}, {"formula": "TiPt", "space_group": "P2_1/m", "share_of_atoms": 0.5, "formation_energy_eV_per_atom": -1.005, "structure_is_by_analogy": true}], "energy_above_that_mixture_meV_per_atom": 83}, "structure": {"cell": {"a": 3.73, "b": 3.781, "c": 7.681}, "sites": [["Ti", "1a", 0, 0, 0], ["Ti", "2r", 0, 0.5, 0.2671], ["Ni", "1c", 0, 0, 0.5], ["Ni", "1f", 0.5, 0.5, 0], ["Ni", "1h", 0.5, 0.5, 0.5], ["Pt", "2s", 0.5, 0, 0.2583]], "relaxed_in": "r²SCAN", "before_relaxation": {"source": "a calculated one from the Alexandria database", "space_group": "Pmmm", "cell": {"a": 3.757, "b": 3.822, "c": 7.727}, "sites": [["Ti", "1a", 0, 0, 0], ["Ti", "2r", 0, 0.5, 0.2667], ["Ni", "1c", 0, 0, 0.5], ["Ni", "1f", 0.5, 0.5, 0], ["Ni", "1h", 0.5, 0.5, 0.5], ["Pt", "2s", 0.5, 0, 0.2569]]}}, "notes_on_the_results": {"notes": ["The magnetic order is undecided, since the lowest states are too close to rank with confidence."]}, "run_times": {"relaxation_and_ground_state": ["The learned potential PET-OMat, first guess at the structure, which DFT may not use (8 atoms): 7 s on 4 vCPUs (AMD EPYC).", "r²SCAN single point, 11 runs (8 atoms): from 10 s to 36 s (both of those: 294 k-points, spin-polarised, light settings) on 4 vCPUs, summing to 4.0 min.", "r²SCAN single point, 19 runs (spin-polarised): from 8 s to 72 s (both of those: 16 atoms, 160 k-points, light settings) on 16 vCPUs, summing to 8.4 min.", "r²SCAN relaxation (8 atoms, 360 k-points, spin-polarised, 5 steps): 19 s on 16 vCPUs (Intel Xeon).", "r²SCAN single point with band energies (8 atoms, 800 k-points, bands at 342 k-points, spin-polarised): 18 s on 16 vCPUs (Intel Xeon).", "r²SCAN single point with density of states (8 atoms, 160 k-points, 1,280-point k-mesh for the density of states, spin-polarised): 10 s on 16 vCPUs (AMD EPYC).", "r²SCAN+SOC single point with density of states (8 atoms, 160 k-points, 1,280-point k-mesh for the density of states): 47 s on 16 vCPUs (AMD EPYC).", "Together these used 2.9 vCPU-hours."]}}